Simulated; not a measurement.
{"formula": "Ta2NbSe2S4", "space_group": "Cm", "property": "orbital make-up of the electronic states", "method": {"name": "r²SCAN+rVV10, with Löwdin's projections of the states", "program": "our DFT code", "known_error": "In our tests on 61 crystals, our DFT code and VASP agreed within 0.05 eV on a centre and 1 point on a share nine times in ten, but another choice of orbitals often changes a share by 10 to 60% of itself, and typically moves a centre by 0.1 eV, or by 0.3 for an early metal's d and 0.7 for a metal's p."}, "notes": ["Our DFT code projects the states on free atoms' orbitals, made orthogonal by Löwdin's method, and our own script averages over energy, so counts and shares are approximate.", "A shell's centre is the mean energy of the middle 80% of its filled states, over all its element's atoms, and its marks are the means around their 10% and 90% points. Its count includes its share of the bonds, so a formally empty shell has one too.", "Energies are from the Fermi level, and states are counted down to −17 eV. A shell may have gaps between its marks, so its centre is a mean and needn't be a level. Weight in a distant band can pull a mark far out, and the centre too.", "Densities of states are of both spins, and are converged to about 5%, except beside narrow peaks and in dips. Those at the Fermi level are averaged over about 0.1 eV, so beside a steep edge they take in its tail.", "The rest of the states lies in shells that aren't named, such as most elements' outer s, or in no orbital, as between the atoms. Most metals' empty p shells aren't projected on, so their neighbours' counts and shares take in part of that weight.", "These states are calculated without spin–orbit coupling, which would split Se 4p and Ta 5d.", "The remaining notes are on the crystal's structure and ground state.", "r²SCAN+rVV10 can give a metal moments that are too large, or that the real one lacks, and can choose the wrong order."], "values": {"filled_shells": {"Ta 5d": {"electrons_per_atom": 3.8, "centre_eV": null, "lower_mark_eV": null, "upper_mark_eV": -0.5}, "Nb 4d": {"electrons_per_atom": 4.0, "centre_eV": null, "lower_mark_eV": null, "upper_mark_eV": -0.4}, "Se 4p": {"electrons_per_atom": 4.3, "centre_eV": -2.84, "lower_mark_eV": -5.2, "upper_mark_eV": -1.2}, "S 3p": {"electrons_per_atom": 4.4, "centre_eV": -3.34, "lower_mark_eV": -5.4, "upper_mark_eV": -1.4}}, "states_at_the_fermi_level_per_eV_per_atom": 0.22, "mean_states_per_eV_per_atom_in_ranges_from_the_fermi_level": {"−1.5 to 0 eV": 0.48, "−0.3 to 0 eV": 0.23, "0 to 0.3 eV": 0.41, "0 to 1.5 eV": 0.22}, "shares_at_the_fermi_level_percent": {"Ta 5d": 47, "Nb 4d": 27, "S 3p": 13, "Se 4p": 7, "the rest": 5}, "states_at_the_fermi_level_per_eV_per_atom_of_its_element": {"Ta 5d": 0.47, "Nb 4d": 0.53, "Se 4p": 0.068, "S 3p": 0.066}}, "structure": {"cell": {"a": 5.86, "b": 10.085, "c": 6.59, "beta": 106.95}, "sites": [["Ta", "4b", 0, 0.1649, 0], ["Nb", "2a", 0.4952, 0, 0.0012], ["Se", "4b", 0.2549, 0.3323, 0.2725], ["S", "2a", 0.0797, 0, 0.7527], ["S", "2a", 0.242, 0, 0.2467], ["S", "4b", 0.0871, 0.3323, 0.7606]], "relaxed_in": "r²SCAN+rVV10", "starting_structure": "a calculated one, made by putting other elements into a structure from the Materials Project or the Crystallography Open Database and relaxing it with the learned potential PET-OMat"}, "ground_state": {"method": "r²SCAN+rVV10", "program": "our DFT code", "energy_above_hull_meV_per_atom": 12, "magnetic_order": "antiferromagnetic"}, "notes_on_the_results": {"notes": ["Part of Ta 5d lies far down, among the s bands, which pull its lower mark down to −9.5 eV, and can pull its centre too, which comes out at −3.34 eV, so neither is given as a value.", "Part of Nb 4d lies far down, among the s bands, which pull its lower mark down to −8.8 eV, and can pull its centre too, which comes out at −3.01 eV, so neither is given as a value.", "Within 1.5 eV of the Fermi level the density of states, per eV and atom and averaged over about 0.1 eV, is highest (1.11) at the lower end of that range. Within 1.5 eV of the Fermi level it is lowest (0.005) at the upper end of that range.", "The remaining notes are on the crystal's structure and ground state.", "Spin–orbit coupling takes the ground state's density of states at the Fermi level from 0.22 to 0.28 per eV per atom."]}, "run_times": {"this_property": ["Our DFT code, r²SCAN+rVV10 single point with density of states (18 atoms, 168 k-points, 924-point k-mesh for the density of states, spin-polarised): 4.1 min on 16 vCPUs (AMD EPYC)."]}}